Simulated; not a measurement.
{"formula": "Ta2O5", "space_group": "C2/m", "property": "large polarons", "method": {"name": "r²SCAN, by Fröhlich's model and Feynman's solution of it, from the band masses, the Born charges and the vibrations at Γ", "program": "dft", "known_error": "In our tests on six simple semiconductors and halides, the electrons' coupling lay within 20% of the value that follows from measurements in five (listed by Devreese, arXiv:cond-mat/0004497) and was half of it in CuCl (whose measured phonon we took from memory), and holes, edges of d or f bands and compounds of Pb, Bi or Po weren't tested."}, "notes": ["Spin–orbit coupling is left out. Where an edge is made of the levels of Ta, other than s levels, it can change that carrier's mass severalfold, and the other values change with the mass.", "Masses are in electron masses, at the polar phonons' energy from each band edge, and α is the Fröhlich coupling. The model leaves out short-range forces, which can trap a carrier whatever its α.", "Here k is in the reciprocal vectors of the cell that is given.", "The remaining notes are on the crystal's structure and ground state.", "The gap in r²SCAN is typically 20 to 30% too narrow, by our tests."], "caution": "The crystal's structure or ground state is in some doubt; see the notes after the results.", "values": {"electron_frohlich_coupling": 1.89, "electron_polaron_binding_meV": 161, "electron_polaron_mass_m_e": 0.72, "hole_frohlich_coupling": null, "hole_polaron_binding_meV": null, "hole_polaron_mass_m_e": null, "mean_longitudinal_polar_phonon_meV": 84}, "structure": {"cell": {"a": 12.996, "b": 3.836, "c": 3.879, "beta": 90.36}, "sites": [["Ta", "4i", 0.1459, 0, 0.0296], ["O", "2a", 0, 0, 0], ["O", "4i", 0.1491, 0, 0.5081], ["O", "4i", 0.3148, 0, 0.9983]], "relaxed_in": "r²SCAN", "starting_structure": "a calculated one from the Open Quantum Materials Database"}, "ground_state": {"method": "r²SCAN", "program": "dft", "energy_above_hull_meV_per_atom": 14, "magnetic_order": "none"}, "notes_on_the_results": {"notes": ["ε∞ is 4.70 and ε₀ is 37.3, and 1/ε∞ − 1/ε₀, as a mean over directions, is 0.187. The longitudinal polar modes that screen most lie between 39 and 122 meV. One mean stands for them only roughly.", "Electrons, at the zone-boundary point k = (1, 0, 0): the conductivity mass is 0.46, and α uses ⟨√m⟩² = 0.58. Summed over the polar modes, α is 1.89, and with a mean phonon of 83 meV the length √(ħ/2mω) is 8.9 Å. The polaron is bound by 161 meV, and its mass is 0.72. With the band's anisotropy, the coupling adds to the polaron's mass, to first order, as α = 2.30 would in a round band. By direction and band, the masses run from about 0.29 to 3.3 or more, so one mass stands for them only roughly.", "Holes, at the zone-boundary point k = (0.5, 0.5, −0.5): the conductivity mass is 2.5, and α uses ⟨√m⟩² = 3.3. Summed over the polar modes, α is 4.51, and with a mean phonon of 83 meV the length √(ħ/2mω) is 3.8 Å. The polaron is bound by 398 meV, and its mass is 14. With the band's anisotropy, the coupling adds to the polaron's mass, to first order, as α = 6.20 would in a round band. By direction and band, the masses run from about 1.2 to 72 or more, so one mass stands for them only roughly. The polaron's mass is unsure, since at so strong a coupling it rises steeply with any error in α, and the carrier may trap itself. None of these numbers for the holes counts as a value, since in some directions their band turns back short of the energy at which its mass is fitted, so that the fitted masses jump from one direction to the next.", "Each band within 0.12 eV of an edge is calculated out to 0.4 Å⁻¹ from it, and interpolated smoothly between the calculated directions. The conductivity mass is from the carriers' mean squared speed in those bands, by Boltzmann's weights. Their kT is set to two fifths of the phonons' energy, so that a parabolic band's current would be carried at that energy.", "For the coupling and the range of masses, a band is taken as a parabola in each direction, which understates α and the polaron's mass where it flattens further out. Where it doesn't reach the phonons' energy, the parabola is fitted where it comes nearest to that, and is rough. In the coupling, a split-off band counts by its Boltzmann factor at 300 K, or is left out if it's over 0.04 eV away and flat in some direction. A polaron's mass is the conductivity mass times the factor that Feynman's whole solution gives for the ellipsoid that best fits its band.", "The remaining notes are on the crystal's structure and ground state.", "The crystal lies 14 meV per atom above another structure of this formula, one built by analogy with a form of Nb₂O₅, in space group C2/c."]}, "run_times": {"this_property": ["r²SCAN DFPT Γ-point phonons, permittivity and Born charges with their ground state (7 atoms, 100 k-points, further k-points of its own for the field's response): 16 s on 16 vCPUs (AMD EPYC).", "r²SCAN single point with band energies, 2 runs (7 atoms, 100 k-points): 10 s (bands at 105 k-points) and 11 s (bands at 189 k-points) on 4 vCPUs (AMD EPYC).", "Together these used 5.7 vCPU-minutes."]}}